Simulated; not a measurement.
{"property": "adsorption energy", "adsorbate": "MeSH", "adsorbate_name": "methanethiol", "adsorbate_formula": "CH4S", "surface": "bare monoclinic ZrO₂(-111)", "series": ["Adsorption of H2S and the thiols, RSH, on bare monoclinic ZrO₂(-111), changing the group R", "Adsorption of MeSH on bare oxides, changing the oxide"], "definition": "The energy of the slab with one adsorbate, less those of the relaxed clean slab and the free adsorbate, so that a negative one means binding. It has no zero-point, thermal or spin–orbit term.", "method": "Plane-wave PAW DFT, with a dipole correction and Gaussian smearing of 0.01 eV, extrapolated to none. r²SCAN+rVV10 relaxed the slabs at a cutoff of 570 eV with the Γ point. rev-vdW-DF2, RPBE-D3, HSE06-D3 and ωB97M-V are self-consistent single points on those structures, at 510 eV (570 for ωB97M-V). D3 is the dftd3 library's, with zero damping for RPBE and Becke–Johnson damping for HSE06. The free adsorbate is in a box, at Γ. The DFT code's cutoffs are the middle of a smooth edge, and its single points have its search for lower electronic states. The slab's runs have no spin, and that with the adsorbate was tested for a magnetic state.", "slab": "The slab was cut from the bulk crystal, with 3 trilayers, of which the lowest is held. Its back is bare and relaxed. Its cell has 72 O and 36 Zr, and one adsorbate on one side, which is 0.75 per nm².", "search": "The learned potential PET-MAD with D3 proposed poses from 80 starts and 48 further moves, and a second search proposed other sites for a product. DFT took a few steps in 11 trials, and went on to relax 6. The search was for the whole molecule, and didn't look for its reactions, whose products may lie much lower. Starts were put in contact, so a barrier may lie between the gas and a structure here.", "known_errors": "Against 25 measured energies of small molecules on bare MgO, TiO₂ and ZnO, r²SCAN+rVV10 passed our check. It missed them by 0.12 eV on average (20% of their mean), always binding too strongly, and changes between like cases by 0.08 eV (23%). The other methods' errors in the energies were 9% in rev-vdW-DF2, 17% in RPBE-D3, 24% in HSE06-D3 and 19% in ωB97M-V. None of those adsorbates had S, so this case counts as unchecked. In 76 adsorptions of molecules on silicon and, less often, its oxide and nitride, mostly weak ones, the mean differences from our values corrected to CCSD(T) were 8% (0.05 eV) for r²SCAN+rVV10, 10% for rev-vdW-DF2, 12% for ωB97M-V, 15% for RPBE-D3 and 17% for HSE06-D3. In 70 random cases, two searches that were at least as thorough as this one differed by over 0.05 eV in five (by up to 1.2 eV, or about 50%), and in a sixth only one of them found a minimum with the molecule whole. So a lower structure is missed in a few per cent or more. In 25 cases, 1.3 to 2 times the area moved the energy by 0.02 eV on average (1%), and 0.19 at most. In 27 cases on nine crystalline faces, a slab half as thick again moved it by 0.01 eV on average (1%) and 0.08 at most, but on rutile TiO₂(110) the thickness moved it by up to 0.3 eV (12%).", "adsorption_energy_eV": {"r²SCAN+rVV10": -1.05, "rev-vdW-DF2": -0.93, "RPBE-D3": -0.89, "HSE06-D3": -1.12, "ωB97M-V": -1.02}, "agreement": "The 5 functionals agree on the sign. They span 0.23 eV, or 22% of r²SCAN+rVV10's value.", "lower_product_from_another_start": {"about": "So in r²SCAN+rVV10 the whole adsorbate is at best metastable. The barrier to this wasn't calculated and may be high, and other products may lie lower.", "binding": "It is split into CH3S (bonded to the surface's Zr) and H (bonded to the surface's O). Within the adsorbate 1 S–H bond opened.", "energy_from_the_same_zero_eV": {"r²SCAN+rVV10": -1.6, "rev-vdW-DF2": -1.35, "RPBE-D3": -1.15, "HSE06-D3": -1.73, "ωB97M-V": -1.65}}, "log10_of_the_desorption_rate_per_s": {"about": "Only an estimate, which takes the binding energy for the barrier. Its prefactor of 1e15 per second is assumed, and could be off by two or three powers of ten. Each 0.1 eV of error in the energy is about another, and r²SCAN+rVV10 mostly binds too strongly, so the true rate is probably higher, and may lie outside the range. A reaction may come first.", "150 °C": {"r²SCAN+rVV10": 2, "range_over_the_functionals": [2, 4]}, "300 °C": {"r²SCAN+rVV10": 6, "range_over_the_functionals": [5, 7]}}, "in_r²SCAN+rVV10": {"geometry": {"about": "A bond here is a distance within 0.4 Å of the sum of two covalent radii, or 0.3 Å with H.", "binding": "Its S is bonded to 1 Zr of the surface. It donates 1 hydrogen bond.", "bonds_to_the_surface": {"adsorbate S (which had bonds to 1 C and 1 H) to surface Zr (which had bonds to 6 O)": {"ang": [2.81], "bond_index_ICOBI": [0.37]}}, "hydrogen_bonds_ang": [{"adsorbate S–H···O": 1.9}], "height_of_its_lowest_S_over_the_outermost_O_ang": 1.58, "its_most_changed_bonds_free_and_adsorbed_ang": {"S–H": [[1.342, 1.372]], "C–H": [[1.088, 1.093], [1.088, 1.089], [1.087, 1.087]], "S–C": [[1.813, 1.814]]}, "angles_free_and_adsorbed_deg": {"at its bonded S": [[97.0], [97.3]]}, "largest_move_in_the_slab_but_for_H_ang": {"O": 0.17}, "shortest_distance_to_its_periodic_images_ang": 9.08}, "parts_of_the_energy_eV": {"straining_the_slab": 0.16, "straining_the_adsorbate": 0.05, "joining_the_two_in_those_shapes": -1.26}, "rVV10's_term_within_the_whole_eV": -0.27, "bader_charges_e": {"net_on_the_adsorbate's_atoms": 0.05, "at_its_closest_bonds_before_and_after": {"adsorbate S (which had bonds to 1 C and 1 H)": [0.02, -0.14], "surface Zr (which had bonds to 6 O)": [2.65, 2.64]}}, "dipole_of_the_free_adsorbate_debye": 1.59, "shift_of_the_vacuum_level_on_adsorption_eV": -0.26, "vibrations": {"about": "Harmonic and unscaled. The slab is fixed but for atoms bonded to the adsorbate (unless 6.5 or more times as heavy as their partner), so some modes are partly the slab's. The zero-point change is with all of it fixed. The adsorbed list has only modes with over 12% of their kinetic energy on the adsorbate. Modes against the surface are rough, and those under 100 cm⁻¹ aren't listed.", "free_per_cm": [3139, 3135, 3045, 2685, 1483, 1469, 1348, 1098, 976, 801, 710, 241], "adsorbed_per_cm": [3143, 3109, 3015, 2313, 1477, 1458, 1329, 1113, 960, 891, 719, 624, 196, 163, 142, 129], "change_of_zero_point_energy_on_adsorption_eV": 0.05}, "other_relaxed_structures": [{"binding": "Its S is bonded to 1 Zr of the surface.", "closest_bonds": ["adsorbate S (which had bonds to 1 C and 1 H) to surface Zr (which had bonds to 6 O), 2.84 Å"], "energy_from_the_same_zero_eV": -1.01}], "structure": {"about": "In Å, from the slab's nearest atom, with z along the outward normal.", "cell_ang": [[11.97, 0.0, 0.0], [-4.981, 11.115, 0.0], [0.0, 0.0, 30.0]], "adsorbate": ["C 0.14 -3.44 1.89", "S -1.37 -2.48 1.57", "H 0.48 -3.28 2.91", "H -0.09 -4.50 1.73", "H 0.93 -3.12 1.21", "H -0.75 -1.34 1.11"], "nearest_atoms_of_the_slab": ["O 0.00 0.00 0.00", "O -2.73 -0.86 -0.54", "O -0.07 -2.42 -1.30", "O -0.84 -4.75 -0.91", "Zr -2.11 -2.99 -1.08", "Zr 1.07 -4.23 -1.46", "O 2.94 -4.64 -0.55", "Zr -1.49 0.98 -0.93", "Zr 1.15 -0.76 -1.47", "O -0.62 -7.33 -0.01", "O 3.00 -0.84 -0.45", "O -3.31 -4.58 -0.45", "O 2.31 -2.65 -2.16", "Zr -2.15 -6.45 -0.91", "Zr 4.18 -2.74 -0.91"]}}, "orbital_levels_from_the_vacuum_eV": {"about": "A thin slab's edges differ from a thick crystal's, and may be those of either face. An empty level within 1.2 eV of the vacuum is left out.", "r²SCAN+rVV10": {"clean_slab_over_the_whole_zone": {"highest_filled": -6.85, "lowest_empty": -2.74}, "free_adsorbate": {"highest_filled": -5.79}, "with_the_adsorbate_on_the_mesh": {"highest_filled": -6.62, "lowest_empty": -2.46, "shares_of_those_on_the_adsorbate": [0.0, 0.0]}}, "HSE06": {"clean_slab_over_the_whole_zone": {"highest_filled": -7.54, "lowest_empty": -2.34}, "free_adsorbate": {"highest_filled": -6.43}, "with_the_adsorbate_on_the_mesh": {"highest_filled": -7.28, "lowest_empty": -2.06, "shares_of_those_on_the_adsorbate": [0.55, 0.0]}}}, "runs_below": "They are those on the slab with its adsorbate, and any that ran out of memory. The references' had like inputs, and are left out with their warnings. The first steps were stopped after six on purpose, which the DFT code can call a failure.", "run_times": ["search for poses with the learned potential PET-MAD-S 1.6.0 and D3 (114 atoms): 927 s on 16 vCPUs (AMD EPYC).", "r²SCAN+rVV10 first steps from several poses in the DFT code, 4 runs (114 atoms): 139 to 531 s each on 8 vCPUs (AMD EPYC, Intel Xeon).", "r²SCAN+rVV10 relaxation, 6 runs (114 atoms): 48 to 686 s each on 8 vCPUs (AMD EPYC, Intel Xeon).", "relaxations with a learned potential, and not DFT (114 atoms): 49 s on one shared H100.", "r²SCAN+rVV10 forces at displaced structures, for vibrations, in the DFT code (114 atoms): 3,969 s on 8 vCPUs (Intel Xeon).", "run in the DFT code that needed more memory, 4 runs: 145 to 2,945 s each on 8 vCPUs (AMD EPYC, Intel Xeon).", "r²SCAN+rVV10 single point, 2 runs (114 atoms): 149 to 187 s each on 16 vCPUs (AMD EPYC).", "r²SCAN+rVV10 single point (114 atoms): 212 s on 8 vCPUs (AMD EPYC).", "rev-vdW-DF2 and RPBE single points, 2 runs (114 atoms): 50 to 60 s each on 8 vCPUs (AMD EPYC, Intel Xeon).", "HSE06 single point, 2 runs (114 atoms): 595 to 1,223 s each on 8 vCPUs (Intel Xeon).", "ωB97M-V single point, 2 runs (114 atoms): 1,407 to 1,758 s each on 16 vCPUs (AMD EPYC, Intel Xeon)."]}